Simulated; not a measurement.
{"step": "CHCHCHCHC* → CHCHCHC* + CH*", "face": "NiAl(110)", "about": "Part of a network of reactions for the thermal atomic layer deposition of NiAl on itself. The slab was cut from the crystal at rev-vdW-DF2's lattice (a = 2.881 Å), and is 6.2 Å thick, with its lowest 50% of atoms held and Al and Ni outermost. In rev-vdW-DF2 it had the lowest surface energy of 8 endings of 5 low-index faces that aren't polar, each in its smallest cell, at chemical potentials midway between those of the film's equilibria with its two neighbouring solids. In rev-vdW-DF2's tests of this slab with Cl, CO and an adatom, a finer k-mesh than the energies' moved an energy of adsorption by up to 0.02 eV (1.2%), a wider cell (where the site was the same) by 0.01 eV (1.1%), and more held layers by 0.04 eV (2.9%), where the percentages are of those energies' mean size.", "method": "Plane-wave PAW DFT in our DFT code. rev-vdW-DF2 made the structures and vibrations, from starts that learned potentials proposed, and r²SCAN+rVV10, optB88-vdW and RPBE are single points on those structures. optB88-vdW is close kin to rev-vdW-DF2, so their agreement shows little, and RPBE has no dispersion, so it binds large fragments too weakly. A star marks what is adsorbed. Each fragment is alone in its cell on a clean face, where a film that grows is crowded and rough. Energies are electronic, with no zero-point energy unless they say so. The slab is Al32Ni32, with its lowest 32 atoms held, in a cell of 0.94 nm² by 22.5 Å, with a dipole correction. Its k-mesh is 2×2 shifted for structures and 3×3 for energies, which are extrapolated from a Gaussian smearing of 0.2 eV. Each energy had a search for lower electronic states. rev-vdW-DF2's also tested for a magnet, and the other methods have spin only where it found one. Wavenumbers are with the slab held still, so by the reduced mass the stretch of a bond to one of its atoms is too low, by up to about half where that atom is much the lighter. Reactants and products are each at their lowest found, and apart, from runs that aren't among those timed here. Atoms count as bonded within 1.22 times the sum of their covalent radii plus 0.1 Å, and hollows of different stacking aren't told apart.", "search": "The learned potential PET-MAD began 18 scans and 40 guesses with the bonds half made, and refined the lowest, which it also tried at 24 other places. Another learned potential climbed from 32 copies of the lowest tops. DFT tried 3 of the lowest paths, and a lower one may exist. Moves between sites and conformers are taken to be faster than the step. One calculator jumped between all these structures, which is the likely cause of any warning on its trajectory's energy.", "known_errors": ["Against 15 barriers of small molecules on Ru, Rh, Ir and NiAl, derived from measurements (three are those of functionals that match molecular beams, one of them RPBE), the mean absolute error was 0.41 eV (46% of the mean size) in rev-vdW-DF2, 0.50 (55%) in r²SCAN+rVV10, 0.35 (39%) in optB88-vdW and 0.16 (18%) in RPBE. On average rev-vdW-DF2 put the 7 from the gas 0.56 eV (77%) too low, the 5 splittings on the surface 0.29 eV (31%) too low and the 3 recombinations 0.28 eV (22%) too high. In rev-vdW-DF2, 29 differences between them of over 0.2 eV (0.87 on average) were 58% off, and 86% had the right sign. So rev-vdW-DF2 missed our pass mark (0.2 eV and 25%, with differences under 50% off and 85% right in sign). RPBE met it. Trends between faces are barely tested. No measured case had a halogen, a precursor or a large ligand, or was on Mo or a silicide.", "A random 162 steps were searched again on PET-MAD alone, about three times as hard and from another seed. In rev-vdW-DF2 its top was over 0.1 eV lower (about 14% of a typical barrier) in 24, and that much higher in 11. Only 10 of the lower ones were converged saddles that lead to the products, and those were at most 0.5 eV lower.", "As a test of the program alone, VASP made r²SCAN+rVV10 single points on the same structures for 1099 steps of smaller fragments without spin. Its barriers differed from our DFT code's by a mean 0.004 eV (0.6% of their mean size), and by at most 0.03."], "outcome": "The top is a saddle that was converged on DFT's forces, with a negative curvature along its mode. DFT relaxations from its two sides gave the structures before and after it. Those could stop at 0.05 eV/Å, so either may be a shelf and no true minimum.", "top_above_the_reactants_eV": {"rev-vdW-DF2": 1.5, "r²SCAN+rVV10": 1.52, "optB88-vdW": 1.56, "RPBE": 1.67, "range": "0.17 eV, 11% of their mean size (0.06 eV without RPBE)"}, "reaction_energy_eV": {"rev-vdW-DF2": 0.46, "r²SCAN+rVV10": 0.46, "optB88-vdW": 0.44, "RPBE": 0.6, "range": "0.16 eV, 33% of their mean size (0.02 eV without RPBE)", "signs": "agree"}, "rates": {"about": "By transition-state theory, at kT/h over the highest in free energy of the top and the two sides, with no tunnelling, diffusion or count of equivalent paths. Where two fragments meet, a constant is per site, and is to be multiplied by both coverages. The adsorbate's atoms vibrate harmonically on a rigid slab, with imaginary modes and those under 50 cm⁻¹ raised to that, which understates the entropy of what is loosely bound.", "°C": [200, 300, 400], "forward": {"rev-vdW-DF2_zero_point_change_to_the_top_eV": -0.08, "rev-vdW-DF2_prefactor_over_the_top_at_300_°C_per_s": "2.9e+12", "log10_rate_constant_per_s": {"rev-vdW-DF2": [-2.8, 0.0, 1.9], "r²SCAN+rVV10": [-3.0, -0.3, 1.7], "optB88-vdW": [-3.4, -0.6, 1.4], "RPBE": [-4.6, -1.6, 0.5], "range": [1.8, 1.6, 1.4], "range_without_RPBE": [0.6, 0.6, 0.5]}}, "backward": {"rev-vdW-DF2_zero_point_change_to_the_top_eV": 0.0, "rev-vdW-DF2_prefactor_over_the_top_at_300_°C_per_s": "5.1e+12", "log10_rate_constant_per_s": {"rev-vdW-DF2": [1.7, 3.6, 5.0], "r²SCAN+rVV10": [1.4, 3.4, 4.8], "optB88-vdW": [0.8, 2.9, 4.4], "RPBE": [1.3, 3.3, 4.7], "range": [0.9, 0.7, 0.6], "range_without_RPBE": [0.9, 0.7, 0.6]}}}, "in_rev-vdW-DF2": {"apart": {"CHCHCHCHC*": "C to 2 Al and 2 Ni; C to 1 Al and 2 Ni; H to 1 Ni", "CH*": "C to 2 Al and 2 Ni", "CHCHCHC*": "C to 2 Al and 2 Ni; C to 1 Al; C to 1 Al and 1 Ni"}, "along_the_path": {"before": {"eV_against_the_top_on_the_structures_mesh": -1.1, "parting_C6–C8_Å": 1.42, "bonded": "C to 2 Al and 2 Ni; C to 1 Al and 2 Ni"}, "top": {"eV_against_the_top_on_the_structures_mesh": 0.0, "parting_C6–C8_Å": 1.98, "bonded": "C to 2 Al and 2 Ni (×2); C to 1 Ni; C to 1 Al and 1 Ni"}, "after": {"eV_against_the_top_on_the_structures_mesh": -0.53, "parting_C6–C8_Å": 2.82, "bonded": "C to 1 Al and 2 Ni; C to 1 Ni; C to 1 Al and 1 Ni; C to 2 Al and 2 Ni"}}, "at_the_top": {"bonds_to_the_slab_Å": {"C1–Ni(s)": [1.91, 1.96], "C1–Al(s)": [2.06, 2.3], "C2–Ni(s)": [2.14], "C6–Ni(s)": [1.96], "C6–Al(s)": [2.42], "C8–Ni(s)": [1.96, 2.0], "C8–Al(s)": [2.17, 2.24]}, "own_bonds_Å": {"C1–C2": 1.43, "C2–H3": 1.1, "C2–C4": 1.45, "C4–H5": 1.1, "C4–C6": 1.42, "C6–H7": 1.1, "C8–H9": 1.1}, "bader_charge_e": -2.77, "bader_charges_e": {"C1": -1.24, "C2": -0.07, "H3": 0.02, "C4": -0.1, "H5": 0.04, "C6": -0.39, "H7": 0.05, "C8": -1.15, "H9": 0.06}, "work_function_eV": {"clean": 4.89, "with_it": 4.23}, "d_band_centre_of_the_bonded_atoms_when_clean_eV": -1.53, "largest_move_of_a_slab_atom_Å": 0.34, "wavenumbers_cm-1": "402i 157 192 249 317 334 387 393 468 482 493 683 706 744 833 891 928 939 1169 1198 1245 1338 1393 2977 2986 3002 3026", "structure_Å": "C1 0.00 0.00 0.84; C2 -0.41 -0.91 1.87; H3 -1.21 -0.63 2.56; C4 0.28 -2.13 2.25; H5 -0.11 -2.56 3.18; C6 1.34 -2.88 1.70; H7 1.66 -3.66 2.39; C8 3.04 -2.11 1.04; H9 3.34 -2.03 2.10; Al(s) -1.73 1.28 0.03; Al(s) 1.62 -0.89 -0.07; Ni(s) -1.18 -1.24 -0.10; Ni(s) 0.80 1.54 0.04; Al(s) -0.29 -3.50 0.01; Ni(s) 2.11 -3.49 0.00; Al(s) 4.67 -3.30 0.07; Ni(s) 4.03 -0.81 -0.10"}}, "run_times": ["a search for a fragment's poses with the learned potential PET-MAD (73 atoms): 516 s on 16 vCPUs (AMD EPYC).", "a search for a step's saddles with the learned potential PET-MAD (73 atoms): 735 s on 16 vCPUs (AMD EPYC).", "rev-vdW-DF2 search for a saddle and its ends in our DFT code, with the learned potential PET-MAD choosing the steps (73 atoms): 560 s on 16 vCPUs (AMD EPYC).", "rev-vdW-DF2 relaxation of a slab in our DFT code (64 atoms): 23 s on 16 vCPUs (AMD EPYC).", "rev-vdW-DF2 single point on a slab in our DFT code, with a search for lower electronic states, 3 runs (64 to 73 atoms): 11 to 163 s each on 16 vCPUs (AMD EPYC).", "r²SCAN+rVV10 single point on a slab in our DFT code, with a search for lower electronic states, 2 runs (64 to 73 atoms): 71 to 94 s each on 16 vCPUs (AMD EPYC).", "optB88-vdW single point on a slab in our DFT code, with a search for lower electronic states, 2 runs (64 to 73 atoms): 18 to 39 s each on 16 vCPUs (AMD EPYC).", "RPBE single point on a slab in our DFT code, with a search for lower electronic states, 2 runs (64 to 73 atoms): 17 to 30 s each on 16 vCPUs (AMD EPYC).", "searches for saddles and their ends with a learned potential, and not DFT (73 atoms): 13 s on one shared H100.", "rev-vdW-DF2 force constants of an adsorbate by finite differences in our DFT code, 2 runs (73 atoms): 258 to 349 s each on 16 vCPUs (AMD EPYC)."]}